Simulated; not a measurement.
{"formula": "Np2BrF6", "space_group": "C2/m", "property": "magnetic ground state among collinear orders", "method": {"name": "r²SCAN", "program": "dft", "known_error": "On compounds of Ce, Yb and the actinides in our tests, it told rightly whether a magnet has a net moment or is an antiferromagnet in 29 of 41, and gave moments to 30 of 43 that have no magnetic order."}, "notes": ["The moments are spins alone, and a site's is that within a sphere whose radius is about 0.4 of its atom's shortest bond.", "The values with spin–orbit coupling rest on a further run, with no atom moved and the spins started along c. All the others leave it out. A small change in an actinide's spin doesn't show that the coupling matters little.", "A partly filled 5f shell has several states in r²SCAN, and a calculation can end in one that is up to 0.1 eV per atom above the lowest, with another gap and another ranking of the magnetic orders. An order of the 5f electrons can distort a crystal far more here than it really does: in our tests it strained a cubic one by 3.5%.", "The moments on neptunium are the spins alone, without the orbital moment, which opposes the spin and is usually as large or larger. The real moments on neptunium, and their order, may be quite different, or they may vanish.", "r²SCAN puts the filled 5f levels of neptunium too high and the empty ones too low, so the real gap may be much wider than r²SCAN's, as it was by 1.5 to 2 eV in our tests of three dioxides.", "The ground state's two gaps alone don't show whether spin–orbit coupling has inverted the bands."], "caution": "Some of these results are doubtful; see the notes after them.", "values": {"magnetic_order": "ferromagnetic", "kind_of_order_is_decided_in_this_method": false, "net_moment_μB_per_formula_unit": 7.0, "magnetisation_T": 0.56, "site_moments_μB": {"Np": 3.03, "Br": -0.05}, "with_spin_orbit": {"sizes_of_spin_moments_μB": {"Np": 2.9}, "net_spin_moment_μB_per_formula_unit": 6.74}, "without_it_on_the_same_k_points": {"sizes_of_spin_moments_μB": {"Np": 3.03}, "net_spin_moment_μB_per_formula_unit": 7.0}, "list_of_orders_from_another_structure_or_filling": [{"order": "spins opposed in all of the Np–Np pairs at 3.91 Å, none at 4.09 Å, half at 4.31 Å and none at 5.69 Å", "energy_meV_per_magnetic_atom": -52}, {"order": "spins opposed in all of the Np–Np pairs at 3.91 Å, all at 4.09 Å, half at 4.31 Å and none at 5.69 Å", "energy_meV_per_magnetic_atom": -44}, {"order": "spins opposed in none of the Np–Np pairs at 3.91 Å, all at 4.09 Å, half at 4.31 Å and none at 5.69 Å", "energy_meV_per_magnetic_atom": -12.9}, {"order": "parallel spins", "energy_meV_per_magnetic_atom": 0}, {"order": "spins opposed in none of the Np–Np pairs at 3.91 Å, none at 4.09 Å, half at 4.31 Å and all at 5.69 Å", "energy_meV_per_magnetic_atom": 6.7}]}, "structure": {"cell": {"a": 11.648, "b": 4.1, "c": 7.349, "beta": 124.57}, "sites": [["Np", "4i", 0.296, 0, 0.2931], ["Br", "2a", 0, 0, 0], ["F", "4i", 0.2061, 0, 0.5399], ["F", "4i", 0.2301, 0, 0.8919], ["F", "4i", 0.4955, 0, 0.6584]], "relaxed_in": "r²SCAN", "starting_structure": "a calculated one from the Alexandria database"}, "ground_state": {"method": "r²SCAN", "program": "dft", "energy_above_hull_meV_per_atom": 41}, "notes_on_the_results": {"notes": ["By their coarse meshes of k-points, the list's energies can be several meV off.", "The crystal's relaxation began in space group Immm with 9 atoms in the primitive cell, and didn't keep that symmetry.", "The magnetic order is undecided, since an order that lay near or below parallel spins in rougher runs has no final run on this structure. The values are for the lowest that has one. The pairs that Br bridges at over 140° are Np–Br–Np at 5.69 Å (180°).", "This is the lowest state found from ten collinear starts. The list's distances and energies, per Np, are from rougher runs with fewer k-points, on the structure to which parallel spins first relaxed. With the two compared states relaxed and with the full k-points, the best other state lies 5.3 meV per Np higher. The list leaves out further states, from +2.0 up.", "Parallel spins gain 78 meV per Np by a distortion that changes the crystal's symmetry, to which an opposed order led. Much of that gain may come from another filling of the f orbitals, and not from the atoms' moves.", "Another order, which lay 12.9 meV per Np below parallel spins in the rougher runs, has no final run on this state's structure. So their lead may be smaller.", "The list is from before parallel spins gained 78 meV per Np, so its differences hold much of that gain, and aren't couplings of the spins."]}}